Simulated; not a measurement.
{"formula": "NH4BAsO4F", "space_group": "Cc", "property": "spin–orbit splittings at the band edges", "method": {"name": "r²SCAN with spin–orbit coupling", "program": "dft", "known_error": "In our tests on 11 semiconductors with no atom heavier than tellurium, r²SCAN's split-off energies were typically 5% under the measured ones (in Carrier and Wei, arXiv:cond-mat/0403409), while its gaps are usually too narrow, and its spin splittings have had only one test against measurement (Sakano et al., arXiv:1205.3005)."}, "notes": ["The bands, and so the gap, were made self-consistent with spin–orbit coupling, with no atom moved.", "The remaining notes are on the crystal's structure and ground state.", "The gap in r²SCAN+rVV10 is typically 20 to 30% too narrow, by our tests."], "values": {"r²SCAN_gap_without_the_coupling_eV": 5.55, "r²SCAN_gap_with_the_coupling_eV": 5.55, "valence_top_at": "Γ", "conduction_bottom_at": "Γ", "valence_spin_splitting_meV": 0, "valence_spin_splitting_coefficient_α_eV_Å": "under 0.05", "conduction_spin_splitting_meV": 0, "conduction_spin_splitting_coefficient_α_eV_Å": "under 0.05"}, "structure": {"cell": {"a": 4.404, "b": 8.079, "c": 12.468, "beta": 90.15}, "sites": [["N", "4a", 0, 0.1487, 0], ["H", "4a", 0.0365, 0.1545, 0.0807], ["H", "4a", 0.1773, 0.0856, -0.0357], ["H", "4a", 0.302, 0.4137, 0.4836], ["H", "4a", 0.487, 0.2334, 0.468], ["B", "4a", 0.1101, 0.16, 0.6948], ["As", "4a", 0.103, 0.4826, 0.7777], ["O", "4a", 0.2764, 0.3104, 0.7271], ["O", "4a", 0.3341, 0.0264, 0.6831], ["O", "4a", 0.3821, 0.3714, 0.2774], ["O", "4a", 0.4837, 0.0305, 0.4025], ["F", "4a", 0.4752, 0.3223, 0.0936]], "relaxed_in": "r²SCAN+rVV10", "starting_structure": "a measured one from the Crystallography Open Database"}, "ground_state": {"method": "r²SCAN+rVV10", "program": "dft", "energy_above_hull_meV_per_atom": 19, "magnetic_order": "none"}, "notes_on_the_results": {"notes": ["Without the coupling, neither edge is a threefold level that lies clear of the other bands, so no split-off energy is given.", "Spins at the valence edge: the band's two branches lie within 1 meV of each other. Near Γ they have no splitting that is linear in k, or one with a coefficient under 0.05 eV Å.", "Spins at the conduction edge: the band's two branches lie within 1 meV of each other. Near Γ they have no splitting that is linear in k, or one with a coefficient under 0.05 eV Å."]}, "run_times": {"this_property": ["r²SCAN single point (24 atoms, 50 k-points): 15 s on 4 vCPUs (AMD EPYC).", "r²SCAN single point (24 atoms, 192 k-points): 11 s on 16 vCPUs (AMD EPYC).", "r²SCAN single point with band energies (24 atoms, 50 k-points, bands at 75 k-points): 13 s on 16 vCPUs (AMD EPYC).", "r²SCAN single point with band energies (24 atoms, 50 k-points, bands at 5 k-points): 15 s on 4 vCPUs (AMD EPYC).", "r²SCAN+SOC single point with band energies (24 atoms, 50 k-points, with a search for the band edges over many further k-points): 42 s on 16 vCPUs (AMD EPYC).", "Together these used 20 vCPU-minutes."]}}